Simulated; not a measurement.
{"series": "Guests put into the same voids of amorphous Ta₄N₅, in which only the guest changes", "guest": "Mg", "host": "amorphous Ta₄N₅", "what": "One extra Mg atom, put in turn into each cell's roomiest void and the roomiest that lies 4.5 Å or more from that, and the lowest way that was found out of the place in which it comes to rest. That can be the site of a host atom, which it has pushed away. These are single hops, often uphill or with neighbours moving too, and not a path across the film.", "method": "Plane-wave PAW DFT in our DFT code, in neutral cells at the host's own lattice, with a Gaussian smearing of 0.1 eV and no vibrational terms. r²SCAN relaxed the atoms to about 0.025 eV/Å, and ran climbing-image elastic bands to 0.06, at the one k-point (¼, ¼, ¼) and without the program's default test that a top has only one unstable direction. Its energies are single points with a search for lower electronic states, on a shifted 2×2×2 mesh, with a smooth cutoff centred on 510 eV, and are extrapolated to no smearing. PBEsol and RPBE have the same structures, scaled to the host's volume in that functional, with no relaxation or search of their own, so a very low barrier can come out negative. They start from r²SCAN's state, or for a foreign guest from V to Ni afresh, with a moment on it.", "search": "The learned potential PET-MAD-S 1.6 let the guest fall, up to six times, to any lower state that it found within 2 Å or behind a barrier under 0.3 eV. It then pulled it in up to 16 directions until it rested in a well 2 Å or more away, and relaxed up to six of those paths. r²SCAN ran up to four of the lowest. From r²SCAN's start, another learned potential then made bands to up to 32 points around the guest, and r²SCAN ran up to three of the lowest. Where r²SCAN met a lower start, both searches proposed again from there, for up to six rounds in all. r²SCAN's lowest band from the last start that moves the guest 1.8 Å or more is given, with any that ends in a well preferred.", "definitions": "The solution energy is the cell's with the guest, less the host's and that of an atom of the guest's element. Where the host relaxed to a lower state once the guest was taken out, that state is the reference (host_settled_by_eV). The barrier is the path's top over its start, and the top over the element is the sum of those two. Any settling of the glass along the path counts in its top and end. Where the guest's resting place includes the chief moves of a still lower state, which the same cell reached once a guest was taken out in another run, that one is the reference (host_settled_in_another_run_by_eV). An element's reference is its crystal, relaxed in each functional: hexagonal close-packed Mg. A rate is (kT/h) exp(−barrier/kT), with that prefactor assumed, for a guest that is already at the start. It ignores the hop back, and so is no rate of diffusion. Neighbours lie within 0.45 Å of the sum of the two covalent radii. Charges and volumes are Bader's, and are null where the program warned of unstable basins at or beside the guest, and for Be, whose charges proved erratic. Moments are Hirshfeld's, and in a host that is otherwise no magnet a small one on the cell alone may be an artefact. atoms_near lists those within 3.6 Å of the guest, by their x, y and z from it in Å. band is at the one k-point, and gives each image's distance of the guest from its start in Å, and its energy in eV. Of the other bands, an unfinished one was usually stopped as too high, so its top is no saddle, and one to no well ends under 0.05 eV below its top. band's_warnings are the program's own codes. estimated_change_at_a_relaxed_volume_eV comes from the pressures and the bulk modulus, and isn't included in any value.", "lab_check": "This missed its check. It rests on three loose measurements of Cu's activation energy, with a mark of 25% on average. The last probably includes the energy of solution, and our mean top over the element is 58% under it. We found no value that we could use for amorphous Ta–N, Ta–Si–N, Ti–Si–N, W–N or a carbide. In 32 scored cases in metallic glasses the same barrier was on average 53% off, and too low in all. So these single hops' barriers and rates shouldn't be taken for those of long-range diffusion. No solution energy was checked.", "known_errors": "Sites differ, so in nitrides and carbides a case's mean solution energy has a standard error of about 0.24 eV (34% of its typical size), and its mean barrier one of 0.23 eV (18%). In other hosts those are 0.16 eV (26%) and 0.18 eV (16%). A missed path leaves a barrier too high, and a missed site leaves a solution energy too high and usually its barrier too low. A settling of the glass that no run exposed counts as binding, and leaves a solution energy too low. The later rounds of the search lowered the first round's top by over 0.1 eV in 161 of 791 voids. In 5% of hops the motion across the top is chiefly the host's, so the barrier of the guest's own step may differ. In 15 cases, a search twice as hard from another seed moved 90 solution energies by a mean of 0.24 eV (31% of their mean size): 22 down and 14 up by over 0.1 eV, and at worst by 2.0. It moved 88 barriers by a mean of 0.29 eV (22% of their mean size): 22 down and 24 up by over 0.1 eV, and at worst by 2.5. It moved those 15 cases' mean barriers by a mean of 0.16 eV (12% of their mean size). Going from the one k-point to the mesh moved 1309 barriers of voids and vacancies by a mean of 0.05 eV (5% of their mean size), and a 3×3×3 mesh then moved 16 voids' barriers by a mean of 0.02 eV (1% of their mean size). VASP's r²SCAN, on the same structures, differed from 23 barriers by a mean of 0.005 eV (0.5% of their mean size). The test of a top's order left 13 voids' barriers unchanged, 12 of them in metallic glasses. Three more, in trial cells of nitrides, gave no comparison, as the repeat found a lower start. No larger cell was tried.", "the_host": {"cells": "3 periodic cells with no surface, chosen from four or five for a low energy and no strong Bragg peak, though so small a cell can be partly ordered or demixed. Learned potentials quenched them from the melt (NEP89, under 1 GPa, at about 600 K/ps), with springs to keep hot anions from pairing. The learned PET-MAD-S 1.6 annealed each briefly and kept whichever of 330 or more local disturbances, swaps of unlike atoms among them, lowered it, and r²SCAN relaxed it to about zero stress. Such a glass can still settle further, and a deposited film can be more porous, less pure or crystalline.", "atoms_in_a_cell": {"N": 65, "Ta": 52}, "in_r²SCAN_without_spin": {"density_g_cm3": 12.26, "one_cell's_rough_bulk_modulus_GPa": 240, "states_at_the_Fermi_level_per_eV_and_atom": 0.22, "mean_Bader_charges_e": {"N": -1.66, "Ta": 2.08}}}, "over_the_voids": {"solution_energy_eV": {"count": 6, "mean": {"PBEsol": -0.4, "RPBE": 0.13}, "r²SCAN's_range": [1.7], "r²SCAN's_standard_error": 0.39, "methods'_agreement_beyond_0.05_eV": {"on_each_member's_sign": {"agree": 5, "disagree": 1}, "on_each_pair's_order": {"agree": 13, "disagree": 0, "too_close_to_tell": 2}}}, "barrier_eV": {"count": 6, "mean": {"r²SCAN": 1.24, "PBEsol": 1.22, "RPBE": 1.09}, "r²SCAN's_range": [1.76], "r²SCAN's_standard_error": 0.17, "methods'_agreement_beyond_0.05_eV": {"on_each_member's_sign": {"agree": 6, "disagree": 0}, "on_each_pair's_order": {"agree": 10, "disagree": 2, "too_close_to_tell": 3}}}, "top_over_the_element_eV": {"count": 6, "mean": {"r²SCAN": 1.06, "PBEsol": 0.82, "RPBE": 1.22}, "r²SCAN's_range": [0.4], "r²SCAN's_standard_error": 0.33, "methods'_agreement_beyond_0.05_eV": {"on_each_member's_sign": {"agree": 6, "disagree": 0}, "on_each_pair's_order": {"agree": 14, "disagree": 0, "too_close_to_tell": 1}}}}, "voids": [{"cell": 1, "barrier_eV": {"PBEsol": 0.81, "RPBE": 0.7}, "end_over_start_eV": {"PBEsol": 0.75}, "log10_of_the_hop's_rate_per_s": {"100 °C": {"r²SCAN": 2.5, "PBEsol": 1.9, "RPBE": 3.5, "spread": 1.6}, "400 °C": {"r²SCAN": 7.4, "PBEsol": 7.1, "RPBE": 7.9, "spread": 0.8}}, "in_r²SCAN": {"start's_distance_from_the_void_Å": 0.3, "at_the_start": {"neighbours": {"N": {"count": 7, "shortest_Å": 2.08, "mean_Å": 2.3}, "Ta": {"count": 10, "shortest_Å": 2.83, "mean_Å": 3.11}}, "charge_e": 1.72, "volume_Å³": 4.7, "moment_μB": 0.0, "atoms_near": "N -1.38 -0.68 1.40; N 1.29 0.34 1.82; N -0.85 -1.68 -1.26; N -1.06 1.92 0.62; N -0.35 1.06 -2.01; N 1.65 -1.43 -0.98; N 1.99 1.53 -0.47; Ta 2.75 -0.41 0.53; Ta 0.77 2.60 1.02; Ta 0.64 -0.65 -2.76; Ta -2.17 0.02 -2.02; Ta -0.55 0.22 2.99; Ta -2.23 -2.14 0.27; Ta -2.84 0.97 0.94; Ta -1.35 2.80 -1.17; Ta 0.46 -3.27 -0.72; N -3.34 -0.43 -0.46; Ta 1.29 2.49 -2.15"}, "host_atoms_displaced_over_1_Å_at_the_start": {}, "rise_in_the_cell's_pressure_on_insertion_GPa": 0.44, "estimated_change_at_a_relaxed_volume_eV": {"solution_energy": 0.0, "barrier": -0.02}, "at_the_top": {"neighbours": {"N": {"count": 5, "shortest_Å": 1.96, "mean_Å": 2.22}, "Ta": {"count": 7, "shortest_Å": 2.67, "mean_Å": 3.05}}, "charge_e": 1.7, "volume_Å³": 5.0, "moment_μB": 0.0}, "moving_most_across_the_top": "the guest", "at_the_end": {"neighbours": {"N": {"count": 4, "shortest_Å": 1.96, "mean_Å": 2.03}, "Ta": {"count": 8, "shortest_Å": 2.6, "mean_Å": 3.06}}, "charge_e": 1.67, "volume_Å³": 4.7, "moment_μB": 0.0}, "jump_Å": 2.89, "neighbours_left_behind": 13, "other_atoms_that_moved_over_1_Å": [], "band": [[0.0, 0.0], [0.0, -0.01], [0.7, 0.44], [1.3, 0.77], [1.9, 0.57], [2.4, 0.63], [2.9, 0.63]], "band's_warnings": ["neb_end_point"], "other_bands'_tops_eV": ["0.80", "0.80", "1.39 (unfinished)", "1.82 (unfinished)"], "moved_with_spin": false, "rise_in_the_cell's_pressure_from_start_to_top_GPa": 0.63}}, {"cell": 1, "solution_energy_eV": {"r²SCAN": -0.64, "PBEsol": -0.7, "RPBE": -0.24}, "barrier_eV": {"r²SCAN": 1.05, "PBEsol": 0.86, "RPBE": 0.98}, "top_over_the_element_eV": {"r²SCAN": 0.4, "PBEsol": 0.16, "RPBE": 0.74}, "end_over_start_eV": {"r²SCAN": 0.72, "PBEsol": 0.72, "RPBE": 0.6}, "log10_of_the_hop's_rate_per_s": {"100 °C": {"r²SCAN": -1.2, "PBEsol": 1.3, "RPBE": -0.3, "spread": 2.5}, "400 °C": {"r²SCAN": 5.3, "PBEsol": 6.7, "RPBE": 5.8, "spread": 1.4}}, "host_settled_by_eV": {"r²SCAN": 0.05}, "in_r²SCAN": {"start's_distance_from_the_void_Å": 0.5, "at_the_start": {"neighbours": {"N": {"count": 5, "shortest_Å": 2.06, "mean_Å": 2.22}, "Ta": {"count": 7, "shortest_Å": 2.76, "mean_Å": 3.07}}, "charge_e": 1.71, "volume_Å³": 5.1, "moment_μB": 0.0, "atoms_near": "N -1.55 -1.36 0.07; N 1.49 1.37 0.49; N -1.39 1.54 0.27; N 0.54 -1.27 1.84; N 2.02 -1.27 -0.89; Ta 0.15 -2.73 0.39; N 0.08 1.80 -2.15; Ta 0.05 2.51 1.42; Ta 2.80 0.63 -0.88; N -0.06 -2.55 -1.66; Ta -2.01 1.41 -1.82; N 0.04 1.15 2.84; Ta 1.95 0.28 2.36; Ta -2.85 0.52 1.33; Ta -2.08 -2.22 -1.77"}, "host_atoms_displaced_over_1_Å_at_the_start": {}, "estimated_change_at_a_relaxed_volume_eV": {"solution_energy": -0.03, "barrier": 0.02}, "at_the_top": {"neighbours": {"N": {"count": 4, "shortest_Å": 2.05, "mean_Å": 2.14}, "Ta": {"count": 7, "shortest_Å": 2.95, "mean_Å": 3.19}}, "charge_e": 1.72, "volume_Å³": 5.3, "moment_μB": 0.0, "atoms_near": "N -1.31 1.35 0.80; N -1.34 -1.57 0.62; N 1.59 1.05 1.03; N 0.36 1.45 -1.60; N 2.19 -1.55 -0.37; Ta 0.17 2.19 1.97; Ta 2.94 0.35 -0.33; N 0.13 -2.81 -1.13; N 0.71 -1.61 2.48; Ta 0.34 -2.90 0.93; Ta -2.44 1.27 -1.66; N -2.74 -0.75 -1.53; Ta -2.65 0.22 1.83; Ta -1.88 -2.52 -1.22; N 0.17 0.83 3.39; Ta 2.08 -0.03 2.88"}, "moving_most_across_the_top": "Ta, 3.2 Å from the guest", "at_the_end": {"neighbours": {"N": {"count": 5, "shortest_Å": 2.04, "mean_Å": 2.2}, "Ta": {"count": 7, "shortest_Å": 2.98, "mean_Å": 3.19}}, "charge_e": 1.73, "volume_Å³": 5.4, "moment_μB": 0.0}, "jump_Å": 2.47, "neighbours_left_behind": 8, "other_atoms_that_moved_over_1_Å": ["Ta 2.5"], "band": [[0.0, 0.0], [0.5, 0.18], [0.6], [0.8, 0.78], [0.9, 0.8], [1.0, 0.67], [1.1, 0.6], [1.6, 0.62], [1.9, 0.81], [2.3, 0.78], [2.5, 0.63]], "band's_warnings": ["neb_end_point"], "other_bands'_tops_eV": ["2.42 (unfinished)", "3.07 (unfinished)", "3.82 (unfinished)"], "moved_with_spin": false, "rise_in_the_cell's_pressure_from_start_to_top_GPa": -0.48}}, {"cell": 2, "doubts": ["Some of these results are doubtful; see the notes after them."], "solution_energy_eV": {"r²SCAN": -0.57, "RPBE": -0.23}, "barrier_eV": {"r²SCAN": 1.76, "PBEsol": 1.62, "RPBE": 1.49}, "top_over_the_element_eV": {"r²SCAN": 1.18, "PBEsol": 1.04, "RPBE": 1.26}, "end_over_start_eV": {"r²SCAN": 0.96, "PBEsol": 0.86}, "log10_of_the_hop's_rate_per_s": {"100 °C": {"r²SCAN": -10.8, "PBEsol": -9.0, "RPBE": -7.2, "spread": 3.6}, "400 °C": {"r²SCAN": 0.0, "PBEsol": 1.0, "RPBE": 2.0, "spread": 2.0}}, "host_settled_by_eV": {"r²SCAN": 0.7}, "in_r²SCAN": {"start's_distance_from_the_void_Å": 0.7, "at_the_start": {"neighbours": {"N": {"count": 4, "shortest_Å": 2.06, "mean_Å": 2.21}, "Ta": {"count": 8, "shortest_Å": 2.84, "mean_Å": 3.1}}, "charge_e": 1.68, "volume_Å³": 5.4, "moment_μB": 0.0, "atoms_near": "N -1.75 1.00 -0.40; N 1.17 1.44 1.02; N 0.05 -1.01 -1.93; N -1.69 -1.77 0.28; Ta 0.11 -2.80 -0.48; Ta -1.56 0.44 -2.45; Ta -0.42 2.91 0.61; Ta 2.55 -1.06 -1.28; N 0.35 -2.62 1.60; N -1.04 0.00 2.96; Ta 0.75 0.83 2.94; N 0.49 2.87 -1.28; Ta 2.42 2.00 -0.81; N 2.13 0.72 -2.35; Ta -3.26 -0.39 0.42; Ta -1.39 -1.85 2.38"}, "host_atoms_displaced_over_1_Å_at_the_start": {"Ta": 1}, "rise_in_the_cell's_pressure_on_insertion_GPa": 1.16, "estimated_change_at_a_relaxed_volume_eV": {"solution_energy": -0.01, "barrier": -0.02}, "at_the_top": {"neighbours": {"N": {"count": 2, "shortest_Å": 1.91, "mean_Å": 2.02}, "Ta": {"count": 7, "shortest_Å": 2.61, "mean_Å": 3.02}}, "charge_e": 1.58, "volume_Å³": 5.7, "moment_μB": 0.0, "atoms_near": "N -0.64 1.77 0.30; N 0.29 -0.51 2.06; Ta 0.74 -2.33 0.91; Ta 0.77 -1.07 -2.29; Ta -1.07 1.00 2.28; Ta 0.66 2.10 -1.81; N 2.16 -1.77 -0.85; N -1.43 -2.48 0.67; N 1.99 2.23 -0.20; N -1.43 -0.93 -2.60; N 3.04 0.06 0.93; Ta 3.08 0.38 -1.03; N 0.41 0.82 -3.35; Ta -1.64 -2.77 -1.34; N -2.88 0.22 1.98; Ta -2.42 2.58 -0.33"}, "moving_most_across_the_top": "the guest", "at_the_end": {"neighbours": {"N": {"count": 4, "shortest_Å": 1.99, "mean_Å": 2.08}, "Ta": {"count": 8, "shortest_Å": 2.7, "mean_Å": 2.93}}, "charge_e": 1.65, "volume_Å³": 4.6, "moment_μB": 0.0}, "jump_Å": 3.09, "neighbours_left_behind": 8, "other_atoms_that_moved_over_1_Å": [], "band": [[0.0, 0.0], [0.1, 0.02], [0.3, 0.14], [0.6, 0.52], [1.3, 1.14], [2.0, 1.84], [2.9, 1.07], [3.1, 0.94]], "other_bands'_tops_eV": ["1.84", "1.84", "2.44 (unfinished)", "4.58 (unfinished)"], "moved_with_spin": false, "rise_in_the_cell's_pressure_from_start_to_top_GPa": 0.51}, "notes_on_the_results": {"doubts": ["The host settled by 0.7 eV around this guest, so its cell is no longer quite the one that other guests met."]}}, {"cell": 2, "solution_energy_eV": {"r²SCAN": 1.7, "PBEsol": 1.05, "RPBE": 1.85}, "barrier_eV": {"PBEsol": 1.28, "RPBE": 0.69}, "top_over_the_element_eV": {"PBEsol": 2.33, "RPBE": 2.54}, "end_over_start_eV": {"PBEsol": -0.17, "RPBE": -0.63}, "log10_of_the_hop's_rate_per_s": {"100 °C": {"r²SCAN": 0.4, "PBEsol": -4.4, "RPBE": 3.5, "spread": 7.9}, "400 °C": {"r²SCAN": 6.2, "PBEsol": 3.6, "RPBE": 8.0, "spread": 4.4}}, "host_settled_in_another_run_by_eV": {"r²SCAN": 0.79}, "in_r²SCAN": {"start's_distance_from_the_void_Å": 0.8, "at_the_start": {"neighbours": {"N": {"count": 4, "shortest_Å": 1.98, "mean_Å": 2.14}, "Ta": {"count": 8, "shortest_Å": 2.6, "mean_Å": 3.0}}, "charge_e": 1.65, "volume_Å³": 4.9, "moment_μB": 0.0}, "host_atoms_displaced_over_1_Å_at_the_start": {"N": 1, "Ta": 2}, "rise_in_the_cell's_pressure_on_insertion_GPa": -0.98, "estimated_change_at_a_relaxed_volume_eV": {"solution_energy": -0.04, "barrier": 0.03}, "at_the_top": {"neighbours": {"N": {"count": 4, "shortest_Å": 1.99, "mean_Å": 2.04}, "Ta": {"count": 5, "shortest_Å": 2.66, "mean_Å": 2.88}}, "charge_e": 1.69, "volume_Å³": 4.8, "moment_μB": 0.0, "atoms_near": "N -1.30 -0.88 1.22; N 0.22 -1.11 -1.64; N 1.91 0.71 -0.38; N -0.81 1.93 -0.25; Ta 2.20 -1.30 -0.75; Ta -1.80 1.22 1.57; N 1.14 -2.41 0.59; Ta -1.45 -0.62 -2.40; Ta 1.23 2.61 -0.06; N -2.88 -0.61 -1.04; Ta -0.85 -3.02 0.93; N 2.08 1.59 2.32"}, "moving_most_across_the_top": "the guest", "at_the_end": {"neighbours": {"N": {"count": 5, "shortest_Å": 2.05, "mean_Å": 2.19}, "Ta": {"count": 9, "shortest_Å": 2.7, "mean_Å": 3.22}}, "charge_e": 1.71, "volume_Å³": 4.9, "moment_μB": 0.0}, "jump_Å": 2.63, "neighbours_left_behind": 6, "other_atoms_that_moved_over_1_Å": ["Ta 1.6", "N 1.3", "N 1.1", "N 1.1"], "band": [[0.0, 0.0], [0.2, 0.36], [0.6, 0.68], [1.1, 0.86], [1.5, 0.72], [2.0, 0.04], [2.5, -0.15], [2.5, -0.22], [2.6, -0.51], [2.6, -0.78]], "other_bands'_tops_eV": ["0.86", "0.87", "1.00 (unfinished)", "1.00 (unfinished)", "1.01 (unfinished)", "1.10 (unfinished)"], "moved_with_spin": false, "rise_in_the_cell's_pressure_from_start_to_top_GPa": 2.38}}, {"cell": 3, "doubts": ["Some of these results are doubtful; see the notes after them."], "solution_energy_eV": {"PBEsol": -1.14, "RPBE": -0.57}, "barrier_eV": {"r²SCAN": 1.76, "PBEsol": 1.67, "RPBE": 1.59}, "top_over_the_element_eV": {"r²SCAN": 0.83, "PBEsol": 0.52, "RPBE": 1.02}, "end_over_start_eV": {"r²SCAN": 0.35, "PBEsol": 0.39, "RPBE": 0.29}, "log10_of_the_hop's_rate_per_s": {"100 °C": {"r²SCAN": -10.8, "PBEsol": -9.6, "RPBE": -8.6, "spread": 2.2}, "400 °C": {"r²SCAN": 0.0, "PBEsol": 0.7, "RPBE": 1.2, "spread": 1.2}}, "in_r²SCAN": {"start's_distance_from_the_void_Å": 0.3, "at_the_start": {"neighbours": {"N": {"count": 6, "shortest_Å": 2.17, "mean_Å": 2.3}, "Ta": {"count": 7, "shortest_Å": 2.86, "mean_Å": 3.13}}, "charge_e": 1.72, "volume_Å³": 5.1, "moment_μB": 0.0, "atoms_near": "N 0.99 1.61 -1.06; N -1.89 0.78 -0.79; N -0.09 0.66 2.17; N -0.28 -1.06 -2.04; N -0.61 -2.20 0.64; N 2.27 -0.54 0.73; Ta -0.72 1.57 -2.28; Ta -1.10 -1.28 2.40; Ta 1.40 -2.28 1.30; Ta 2.77 1.29 0.04; Ta 0.06 -3.00 -1.30; N -2.75 0.03 1.97; Ta -2.41 -1.03 -2.15; Ta -2.88 1.70 0.60"}, "host_atoms_displaced_over_1_Å_at_the_start": {}, "rise_in_the_cell's_pressure_on_insertion_GPa": 0.12, "estimated_change_at_a_relaxed_volume_eV": {"solution_energy": 0.0, "barrier": -0.01}, "at_the_top": {"neighbours": {"N": {"count": 6, "shortest_Å": 2.15, "mean_Å": 2.29}, "Ta": {"count": 6, "shortest_Å": 2.84, "mean_Å": 3.09}}, "charge_e": 1.72, "volume_Å³": 5.1, "moment_μB": 0.0, "atoms_near": "N 1.05 1.51 -1.11; N -0.53 -2.05 0.42; N -0.13 0.56 2.22; N -0.20 -0.96 -2.10; N -2.06 0.79 -0.95; N 2.27 -0.62 0.67; Ta -0.66 1.42 -2.36; Ta -1.07 -1.52 2.21; Ta 2.84 1.13 -0.01; Ta 1.48 -2.43 1.21; Ta 0.15 -3.02 -1.36; Ta -2.28 -1.04 -2.19; N -2.69 -0.21 2.08; Ta 0.56 2.60 2.38; N 2.12 2.70 1.02"}, "moving_most_across_the_top": "Ta, 4.0 Å from the guest", "at_the_end": {"neighbours": {"N": {"count": 5, "shortest_Å": 2.04, "mean_Å": 2.18}, "Ta": {"count": 6, "shortest_Å": 2.79, "mean_Å": 3.05}}, "charge_e": 1.7, "volume_Å³": 5.2, "moment_μB": 0.0}, "jump_Å": 3.25, "neighbours_left_behind": 10, "other_atoms_that_moved_over_1_Å": ["Ta 2.8"], "band": [[0.0, 0.0], [0.1, 0.63], [0.1, 1.84], [0.2, 1.52], [0.4, 1.12], [1.5, 1.4], [2.3, 1.64], [2.8, 1.46], [3.2, 0.77], [3.2, 0.72], [3.2, 0.23]], "other_bands'_tops_eV": ["4.32", "4.40", "4.42 (unfinished)"], "moved_with_spin": false, "rise_in_the_cell's_pressure_from_start_to_top_GPa": 0.78}, "notes_on_the_results": {"doubts": ["The motion across the top is chiefly that of other atoms, so the barrier of the hopping atom's own step may differ."]}}, {"cell": 3, "solution_energy_eV": {"r²SCAN": -0.42, "PBEsol": -0.59, "RPBE": -0.13}, "barrier_eV": {"r²SCAN": 1.18, "PBEsol": 1.1, "RPBE": 1.09}, "top_over_the_element_eV": {"r²SCAN": 0.76, "PBEsol": 0.51, "RPBE": 0.96}, "end_over_start_eV": {"r²SCAN": 0.55, "PBEsol": 0.73, "RPBE": 0.48}, "log10_of_the_hop's_rate_per_s": {"100 °C": {"r²SCAN": -3.0, "PBEsol": -2.0, "RPBE": -1.8, "spread": 1.2}, "400 °C": {"r²SCAN": 4.3, "PBEsol": 4.9, "RPBE": 5.0, "spread": 0.7}}, "in_r²SCAN": {"start's_distance_from_the_void_Å": 0.7, "at_the_start": {"neighbours": {"N": {"count": 5, "shortest_Å": 2.1, "mean_Å": 2.22}, "Ta": {"count": 8, "shortest_Å": 2.72, "mean_Å": 3.13}}, "charge_e": 1.71, "volume_Å³": 5.1, "moment_μB": 0.0, "atoms_near": "N 1.61 -0.92 0.99; N -1.90 0.29 -0.98; N -0.68 -2.04 -0.64; N 0.54 0.86 -2.07; N -0.55 2.23 0.22; N -0.82 -0.83 2.40; Ta -0.38 -1.12 -2.45; Ta -2.38 1.37 0.85; Ta 1.02 -0.19 2.71; N 2.11 -1.45 -1.71; Ta -0.11 2.76 -1.61; Ta 3.20 -0.48 -0.19; N 0.80 1.85 2.56; Ta 1.45 -2.93 -0.09; Ta -2.78 -1.64 -0.78; N 2.90 1.67 0.54; Ta 1.41 3.08 1.02"}, "host_atoms_displaced_over_1_Å_at_the_start": {}, "rise_in_the_cell's_pressure_on_insertion_GPa": 0.76, "estimated_change_at_a_relaxed_volume_eV": {"solution_energy": -0.01, "barrier": -0.03}, "at_the_top": {"neighbours": {"N": {"count": 4, "shortest_Å": 1.89, "mean_Å": 2.17}, "Ta": {"count": 7, "shortest_Å": 2.58, "mean_Å": 3.07}}, "charge_e": 1.69, "volume_Å³": 5.1, "moment_μB": 0.0, "atoms_near": "N 0.56 0.29 1.79; N 0.66 -0.99 -1.53; N -0.42 1.36 -1.81; N -2.35 0.94 -0.17; N -1.62 -1.98 -0.30; Ta -1.49 -0.63 -2.01; Ta -0.96 2.65 -0.07; N 1.50 -2.35 0.57; Ta 0.90 -1.69 2.35; N 3.02 0.19 0.25; Ta 2.38 1.02 1.85; Ta 0.08 -3.00 -1.18; Ta 1.15 0.24 -3.07; Ta 2.80 -1.68 -0.87; N -0.75 2.70 1.96"}, "moving_most_across_the_top": "the guest", "at_the_end": {"neighbours": {"N": {"count": 5, "shortest_Å": 1.98, "mean_Å": 2.14}, "Ta": {"count": 8, "shortest_Å": 2.75, "mean_Å": 3.04}}, "charge_e": 1.7, "volume_Å³": 4.7, "moment_μB": 0.0}, "jump_Å": 3.39, "neighbours_left_behind": 11, "other_atoms_that_moved_over_1_Å": [], "band": [[0.0, 0.0], [0.6, -0.01], [1.0, 0.15], [1.4, 0.69], [2.0, 1.17], [2.6], [3.1, 0.82], [3.4, 0.6]], "other_bands'_tops_eV": ["1.17", "1.58 (unfinished)", "2.27 (unfinished)"], "moved_with_spin": false, "rise_in_the_cell's_pressure_from_start_to_top_GPa": 0.73}}], "run_times": ["a search for paths on the learned potential PET-MAD-S 1.6 (118 atoms): 4,800 s on 16 vCPUs (AMD EPYC).", "r²SCAN relaxations and elastic bands in our DFT code, for a guest in a void, 19 runs (118 atoms): 36 to 146 s each on one H200.", "searches for saddles and their ends with a learned potential, and not DFT, 10 runs (118 atoms): 38 to 216 s each on one shared H100.", "searches for lower electronic states, and single points in r²SCAN, PBEsol and RPBE, in our DFT code, 9 runs (117 to 118 atoms): 40 to 120 s each on one H200.", "a search for paths on the learned potential PET-MAD-S 1.6, 3 runs (118 atoms): 1,156 to 2,303 s each on 4 vCPUs (AMD EPYC).", "r²SCAN relaxation of an element's crystal in our DFT code (2 atoms): 7 s on 8 vCPUs (AMD EPYC).", "PBEsol relaxation of an element's crystal in our DFT code (2 atoms): 6 s on 8 vCPUs (AMD EPYC).", "RPBE relaxation of an element's crystal in our DFT code (2 atoms): 7 s on 8 vCPUs (AMD EPYC).", "searches for lower electronic states, and single points in r²SCAN, PBEsol and RPBE, in our DFT code, 2 runs (117 atoms): 46 to 49 s each on one H100."]}